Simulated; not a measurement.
{"formula": "ScNiPt6", "space_group": "P4/mmm", "property": "magnetocrystalline anisotropy and orbital moments", "method": {"name": "r²SCAN with spin–orbit coupling, in the projected form, by second variation, summed by tetrahedra", "program": "dft", "known_error": "On 20 ferromagnetic metals in our tests, given their measured structures and orders, it had the measured easy direction for 16 and the anisotropy constant within a factor of two for 10, but another order can reverse its sign. r²SCAN has no unique form for spins that can tilt. On 60 random magnets with small cells, in the DFT code but with smearing, older PAW data and coarser k-meshes, the spin–orbit part in its multicollinear form, which we trust less, differed from the projected form's by a median of 21%, and had the other sign for 6. In the projected form, second variation came within 10% of self-consistent runs for 56 of the 58 of those that had both."}, "notes": ["In the calculated order, spins are opposed in half of the Ni–Ni pairs at 3.91 Å and in all at 5.53 Å. The real crystal's pattern can be another.", "With so heavy an element, second variation can be a third off a self-consistent result.", "The anisotropy is for 0 K, and includes the dipolar energy. We haven't tested the orbital moments against measurements.", "An element's sites are numbered as they come in the structure.", "The remaining notes are on the crystal's structure and ground state.", "r²SCAN can give a metal moments that are too large, or that the real one lacks, and can choose the wrong order."], "values": {"anisotropy_constant_MJ_per_m3": 0.14, "anisotropy_energy_meV_per_magnetic_atom": 0.11, "easy_axis": "a", "hard_axis": "c", "direction_is_clear_of_the_k_point_error": true, "orbital_moments_μB": {"spins along a": {"Ni": 0.067, "Pt3": 0.012}, "spins along b": {"Ni": 0.052, "Pt3": 0.014}}}, "structure": {"cell": {"a": 3.913, "c": 7.879}, "sites": [["Sc", "1a", 0, 0, 0], ["Ni", "1b", 0, 0, 0.5], ["Pt", "1c", 0.5, 0.5, 0], ["Pt", "1d", 0.5, 0.5, 0.5], ["Pt", "4i", 0, 0.5, 0.2562]], "relaxed_in": "r²SCAN", "starting_structure": "a calculated one from the Alexandria database"}, "ground_state": {"method": "r²SCAN", "program": "dft", "energy_above_hull_meV_per_atom": 21, "magnetic_order": "antiferromagnetic"}, "notes_on_the_results": {"notes": ["Spin–orbit coupling is added to the collinear state by second variation. In r²SCAN the spin moments within atomic spheres are Ni ±1.27 μB.", "The easiest direction is a. Spins along b cost 0.109 meV per magnetic atom more, and along c, the hardest, 0.219. The barrier between the first two is K = 0.144 MJ/m³, to within about 0.055 from the k-points and how they are summed. The order has less symmetry than the crystal, and this is for the domain whose spins are reversed by the shortest step along b and kept by that along a.", "In meV per magnetic atom, the energy along b less that along a is made of +0.053 from spin–orbit coupling in second variation with smearing, +0.048 from removing the smearing and +0.007 from the dipolar fields between the atoms (without a sample's shape). Half the change in each element's spin–orbit energy is Sc −0.001, Ni +0.153, Pt −0.079. That splits what two elements cause together equally between them, and would add up to the first part if second order were exact. The shares leave out what removing the smearing adds, so they are at best a rough guide to which element causes the anisotropy.", "Orbital moments are means over a site's atoms, projected on orthogonalised (Löwdin) atomic orbitals, in second variation, and positive where parallel to the atom's spin.", "The dipolar part is summed over the spin density of the run without spin–orbit coupling. It leaves out each atom's field on itself, taking an atom to be all the points that lie nearest to it.", "In its projected form, r²SCAN sees the spin density only along the direction that is being tested, so a tilt of the spins away from that direction has no exchange field.", "The finest k-mesh has 4,050 points. The directions' energies are summed on it by tetrahedra, which have no smearing but converge more slowly with the k-mesh. The density, the spin and orbital moments and the elements' shares have a Gaussian smearing of 0.1 eV. The PAW data and the cutoff, of 627 eV, are the defaults of the DFT code."]}, "run_times": {"this_property": ["r²SCAN single point (16 atoms, 150 k-points, spin-polarised): 84 s on 8 vCPUs (Intel Xeon).", "NumPy and SciPy, dipolar sum over the spin density: 14 s on 8 vCPUs (Intel Xeon).", "r²SCAN single point with force-theorem magnetic anisotropy, continued from the converged state, 2 runs (16 atoms, 150 k-points, spin-polarised): 7.3 min (1,200-point k-mesh for the non-self-consistent bands) and 15 min (4,050-point k-mesh for the non-self-consistent bands) on 8 vCPUs (Intel Xeon).", "Together these used 3.1 vCPU-hours."]}}